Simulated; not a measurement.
{"material": "amorphous SiO₂/largely crystalline HfO₂ with an oxide layer of 50% Pa and 50% Ti, at 3.6×10¹⁴ cations/cm²", "family": "thinner and thicker dipole layers between amorphous silica and largely crystalline hafnia", "design": {"dopant": "Pa", "codopant": "Ti", "share": 50, "cations": 4}, "added_cations_1e14_per_cm2": {"Pa": 1.81, "Ti": 1.81}, "method": "Learned potentials made this structure. NEP89 quenched the two films, and PET-MAD relaxed them, and then, with every mass set to 25 u, melted the middle of the stack at 5000 K, held it at 3200 K for 4.5 ps, cooled it to 1400 K in 9 ps and then to 100 K, and relaxed it. r²SCAN at 500 eV (PAW, Γ point, dipole correction) then relaxed it for up to 12 steps, towards 0.12 eV/Å. Atoms tagged 0 stayed where the potentials put them, and those tagged 2 moved as one body. The undoped stacks' and crystalline oxides' values were calculated beforehand in the DFT code, with the same PAW files. A threshold shift is the vacuum step of a blank, which is the same stack with a layer of HfO₂, less this stack's. The blank's layer has as many cations as this one. What HSE06 adds to the blank is taken from a blank with eight. No cell was tested for whether bonds still join the silica to the hafnia.", "check_against_measurements": "At this dose the method failed its check. With La, Al and Y, mean shifts from the blank were 0.165 V off, where predicting no shift gives 0.166, though the three came out in the measured order. From the stack with no layer, which wasn't the check's zero, they were 0.05 V off. The measured values were interpolated or scaled from other doses, and the other elements and quantities are unchecked at this one. No measured shift was compared for Pa. Measured with Ti alone, in other stacks: about +0.25 V for 1 nm of its oxide (Maeng et al., Applied Physics Letters 96, 082905, 2010).", "limits": "There is no silicon channel, gate metal or fixed charge, and the layer was put at the interface by hand. The potentials have no explicit long-range electrostatics. PET-MAD's energies favour large dipoles more than r²SCAN's do, so it probably exaggerates differences between layers. The slab's free faces can set its gap. The melt's height is fixed by an assumed volume for each oxide, which the added thickness mostly repeats.", "note": "This is one small glass. Its step scatters from glass to glass by 0.6 to 1.2 V, depending on the layer, so only the mean of many is a prediction. A state's shares are as the DFT code divides it among the atoms, and another division would give other shares.", "zero_of_the_shifts": "The blank only adds HfO₂ to HfO₂, which should shift nothing, yet its vacuum step lies 0.21 ± 0.05 V from that of the stack with no layer, for an unknown cause. So the zero of these shifts is unsure by about that much, and those from the blank were mostly more negative than the measured ones. This layer's mean shift is negative from the blank and positive from the stack with no layer, so the calculation doesn't show which way it moves a threshold.", "threshold_shift_of_all_cells_V": {"mean": -0.113, "standard_error": 0.058, "cells": 128, "mean_from_the_stack_with_no_layer": 0.1}, "r2SCAN": {"vacuum_step_hafnia_less_silica_eV": -2.212, "slab_gap_eV": 0.862, "highest_filled_state_shares": {"O": 0.94, "Si": 0.06, "Hf": 0.0, "Pa": 0.0, "Ti": 0.0}, "lowest_empty_state_shares": {"O": 0.18, "Si": 0.0, "Hf": 0.02, "Pa": 0.07, "Ti": 0.73}, "threshold_shift_V": 0.333, "largest_force_left_eV_per_angstrom": 0.086, "dopants": {"Pa": {"effective_coordination_number": 4.11, "oxygen_bond_angstrom": 2.097, "share_of_its_oxygens_on_Si": 0.5, "share_of_its_oxygens_on_Hf": 0.6}, "Ti": {"effective_coordination_number": 3.9, "oxygen_bond_angstrom": 1.832, "share_of_its_oxygens_on_Si": 0.29, "share_of_its_oxygens_on_Hf": 0.43}}, "Si_O_Si_bridges": 41, "oxygens_on_one_Si": 14, "O_O_bonds": 0}, "structure_from_the_learned_potentials": {"cell_angstrom": [10.5, 10.5, 28.0], "elements": "O Si Si O O Si Si O O Si O O O O O O Si Si O O O O O Si O O O O O Si O O Si Si Si O O O O O Si O Si O O Si O Si O O O O O O Si Si Si O Si O Si O O O O O Si Si Si O O O O O Hf O O O O O Hf O Hf O Hf O O O O Hf O O O O O Hf O Hf Hf O Hf O O Hf Hf O O O O Hf O O Hf O O Hf Hf O Hf Hf O Hf Hf O O O Hf O O O O Hf O Hf O O Hf Hf O O O O O O O Pa O O O Ti Ti O O O O O Pa", "tags": "1000100101101101111100110000111110100111001011001001100111001011001001112222122121212212112222211222212112121122122112121111112121122112221111111111111111111", "positions_angstrom": [[10.069, 4.102, 12.795], [0.858, 0.258, 6.583], [0.683, 7.931, 6.235], [0.767, 7.976, 7.865], [8.795, 3.015, 10.653], [5.648, 7.048, 6.489], [1.409, 3.101, 6.648], [4.59, 5.507, 12.157], [6.904, 7.275, 5.437], [3.062, 1.342, 11.947], [0.811, 8.498, 12.544], [8.52, 2.298, 8.11], [2.561, 2.257, 13.206], [4.647, 1.625, 11.818], [2.857, 6.079, 7.954], [3.321, 7.755, 12.645], [3.142, 6.206, 12.112], [2.556, 5.42, 14.883], [9.479, 7.109, 11.41], [2.272, 8.502, 9.578], [10.346, 3.455, 6.389], [1.143, 9.414, 5.701], [9.533, 7.472, 14.845], [10.004, 8.67, 11.577], [4.306, 6.373, 5.833], [8.108, 4.556, 6.889], [7.948, 8.412, 7.522], [8.141, 2.042, 5.637], [8.841, 9.489, 12.266], [7.706, 2.622, 9.533], [8.903, 4.785, 15.403], [2.459, 6.207, 10.657], [5.699, 8.469, 10.576], [8.178, 8.204, 5.901], [6.011, 0.82, 11.576], [1.36, 10.481, 8.105], [1.685, 6.778, 5.707], [0.831, 3.493, 10.646], [6.488, 9.358, 9.492], [2.762, 10.321, 12.464], [8.206, 0.493, 6.191], [6.148, 6.028, 7.637], [10.13, 2.992, 11.569], [6.993, 0.261, 7.285], [2.192, 5.492, 13.259], [2.298, 8.932, 13.081], [1.627, 2.932, 8.235], [8.802, 3.104, 6.714], [10.304, 9.313, 10.112], [5.395, 8.51, 7.219], [6.852, 3.969, 9.14], [7.803, 5.282, 11.935], [4.547, 7.558, 9.865], [9.749, 0.4, 6.705], [2.838, 5.842, 6.36], [2.158, 3.016, 9.789], [8.075, 6.46, 10.843], [6.791, 7.409, 11.133], [6.639, 9.308, 7.954], [1.596, 1.596, 6.015], [3.016, 9.096, 16.166], [2.412, 4.269, 6.075], [5.504, 9.723, 11.6], [6.776, 1.457, 10.239], [9.667, 7.594, 5.711], [8.064, 9.692, 5.196], [3.027, 7.052, 9.372], [0.899, 9.18, 8.956], [7.376, 5.182, 8.206], [8.252, 6.074, 9.284], [10.139, 1.582, 12.365], [3.471, 3.854, 9.957], [4.533, 6.57, 20.993], [4.203, 8.319, 22.804], [3.054, 10.07, 22.378], [7.012, 4.82, 22.757], [5.452, 6.15, 17.199], [9.456, 8.323, 22.801], [7.054, 10.073, 20.798], [6.122, 3.194, 16.78], [0.391, 1.32, 21.271], [8.105, 5.037, 18.356], [5.647, 4.819, 21.279], [8.328, 8.322, 18.708], [3.057, 3.069, 22.375], [1.76, 4.825, 22.754], [3.4, 2.63, 17.72], [7.06, 6.564, 20.796], [1.045, 5.444, 15.462], [6.974, 9.89, 18.749], [4.53, 3.07, 20.985], [4.529, 10.072, 20.993], [9.782, 6.573, 20.988], [1.758, 1.32, 22.744], [9.455, 4.825, 22.804], [1.521, 10.034, 18.549], [10.471, 10.026, 17.37], [8.31, 6.57, 22.381], [5.646, 1.322, 21.282], [9.453, 1.316, 22.799], [8.309, 3.071, 22.386], [9.273, 10.032, 15.097], [1.805, 3.074, 20.791], [1.756, 3.203, 18.651], [4.434, 4.378, 17.39], [7.061, 3.07, 20.8], [0.922, 1.362, 19.139], [9.781, 3.074, 20.996], [0.651, 3.13, 17.003], [9.557, 1.204, 16.475], [9.775, 10.07, 20.983], [7.014, 8.32, 22.75], [9.737, 4.647, 17.173], [1.805, 10.067, 20.791], [1.81, 6.569, 20.791], [7.083, 3.105, 18.637], [7.013, 6.745, 18.52], [4.2, 1.324, 22.804], [5.489, 7.314, 15.603], [3.057, 6.569, 22.379], [0.445, 4.825, 19.1], [8.828, 0.581, 13.437], [1.393, 6.649, 18.498], [2.245, 9.094, 14.721], [3.599, 6.584, 15.26], [7.969, 10.454, 17.174], [0.396, 4.824, 21.277], [2.808, 5.154, 18.254], [1.762, 8.322, 22.748], [8.153, 1.877, 15.08], [2.688, 0.057, 16.894], [8.309, 10.069, 22.38], [7.011, 1.324, 22.759], [9.116, 8.57, 16.597], [5.738, 8.346, 19.116], [4.202, 4.816, 22.798], [0.395, 8.324, 21.273], [5.643, 8.321, 21.279], [8.8, 2.655, 17.748], [7.277, 7.68, 16.572], [5.643, 4.563, 19.119], [6.207, 1.298, 19.115], [6.945, 1.052, 12.897], [0.684, 1.394, 15.174], [6.177, 3.804, 13.951], [2.642, 1.868, 15.285], [2.354, 1.511, 10.51], [3.338, 4.1, 15.482], [4.728, 1.549, 15.063], [6.203, 5.28, 12.896], [6.358, 2.419, 15.038], [0.706, 8.357, 19.271], [2.392, 8.161, 17.375], [10.224, 6.715, 17.376], [4.608, 9.045, 15.955], [6.411, 6.649, 13.995], [9.912, 5.808, 13.873]]}, "structure_after_r2SCAN": {"cell_angstrom": [10.5, 10.5, 28.0], "elements": "O Si Si O O Si Si O O Si O O O O O O Si Si O O O O O Si O O O O O Si O O Si Si Si O O O O O Si O Si O O Si O Si O O O O O O Si Si Si O Si O Si O O O O O Si Si Si O O O O O Hf O O O O O Hf O Hf O Hf O O O O Hf O O O O O Hf O Hf Hf O Hf O O Hf Hf O O O O Hf O O Hf O O Hf Hf O Hf Hf O Hf Hf O O O Hf O O O O Hf O Hf O O Hf Hf O O O O O O O Pa O O O Ti Ti O O O O O Pa", "tags": "1000100101101101111100110000111110100111001011001001100111001011001001112222122121212212112222211222212112121122122112121111112121122112221111111111111111111", "positions_angstrom": [[10.008, 3.932, 12.801], [0.858, 0.258, 6.583], [0.683, 7.931, 6.235], [0.767, 7.976, 7.865], [8.637, 2.921, 10.718], [5.648, 7.048, 6.489], [1.409, 3.101, 6.648], [4.476, 5.511, 12.065], [6.904, 7.275, 5.437], [2.948, 1.327, 11.827], [0.69, 8.585, 12.452], [8.52, 2.298, 8.11], [2.425, 2.252, 13.081], [4.532, 1.569, 11.673], [2.857, 6.079, 7.954], [3.184, 7.715, 12.518], [3.009, 6.156, 11.981], [2.39, 5.379, 14.72], [9.423, 7.125, 11.361], [2.272, 8.54, 9.582], [10.346, 3.455, 6.389], [1.143, 9.414, 5.701], [9.356, 7.384, 14.616], [9.89, 8.706, 11.491], [4.306, 6.373, 5.833], [8.108, 4.556, 6.889], [7.948, 8.412, 7.522], [8.141, 2.042, 5.637], [8.651, 9.478, 12.108], [7.644, 2.578, 9.503], [8.732, 4.744, 15.2], [2.31, 6.218, 10.547], [5.65, 8.409, 10.534], [8.178, 8.204, 5.901], [5.897, 0.776, 11.474], [1.36, 10.481, 8.105], [1.685, 6.778, 5.707], [0.655, 3.446, 10.543], [6.536, 9.264, 9.499], [2.721, 10.325, 12.457], [8.206, 0.493, 6.191], [6.148, 6.028, 7.637], [10.043, 2.883, 11.516], [6.993, 0.261, 7.285], [2.017, 5.472, 13.109], [2.199, 8.916, 12.965], [1.627, 2.932, 8.235], [8.802, 3.104, 6.714], [10.231, 9.322, 10.034], [5.395, 8.51, 7.219], [6.852, 3.969, 9.14], [7.842, 5.253, 11.899], [4.502, 7.52, 9.813], [9.749, 0.4, 6.705], [2.838, 5.842, 6.36], [2.075, 2.99, 9.81], [8.04, 6.442, 10.803], [6.688, 7.287, 11.109], [6.639, 9.308, 7.954], [1.596, 1.596, 6.015], [2.91, 9.014, 16.018], [2.412, 4.269, 6.075], [5.431, 9.666, 11.545], [6.677, 1.399, 10.142], [9.667, 7.594, 5.711], [8.064, 9.692, 5.196], [2.974, 7.065, 9.325], [0.899, 9.18, 8.956], [7.376, 5.182, 8.206], [8.265, 6.074, 9.255], [10.098, 1.436, 12.231], [3.337, 3.774, 10.223], [4.291, 6.464, 20.71], [3.96, 8.214, 22.521], [2.812, 9.964, 22.095], [6.769, 4.714, 22.474], [5.381, 6.007, 16.911], [9.214, 8.217, 22.518], [6.812, 9.968, 20.515], [5.928, 3.094, 16.517], [0.148, 1.214, 20.988], [7.873, 4.939, 18.144], [5.405, 4.714, 20.996], [8.114, 8.257, 18.527], [2.815, 2.964, 22.092], [1.517, 4.72, 22.471], [3.188, 2.541, 17.411], [6.818, 6.458, 20.513], [0.906, 5.439, 15.348], [6.715, 9.796, 18.452], [4.288, 2.964, 20.702], [4.286, 9.967, 20.71], [9.539, 6.468, 20.705], [1.516, 1.214, 22.461], [9.213, 4.72, 22.521], [1.35, 9.92, 18.313], [10.342, 9.893, 17.103], [8.068, 6.465, 22.098], [5.403, 1.216, 20.999], [9.211, 1.21, 22.516], [8.066, 2.965, 22.103], [9.084, 9.945, 14.911], [1.563, 2.968, 20.508], [1.554, 3.104, 18.371], [4.25, 4.316, 17.116], [6.818, 2.965, 20.516], [0.687, 1.258, 18.846], [9.539, 2.968, 20.712], [0.448, 3.002, 16.728], [9.441, 1.142, 16.315], [9.532, 9.964, 20.7], [6.772, 8.214, 22.466], [9.498, 4.542, 16.976], [1.563, 9.962, 20.508], [1.567, 6.464, 20.508], [6.849, 2.994, 18.353], [6.843, 6.68, 18.298], [3.957, 1.219, 22.52], [5.356, 7.248, 15.387], [2.815, 6.463, 22.096], [0.241, 4.714, 18.819], [8.708, 0.55, 13.304], [1.189, 6.553, 18.214], [2.118, 8.989, 14.603], [3.465, 6.506, 15.116], [7.867, 10.44, 17.034], [0.154, 4.718, 20.994], [2.617, 5.043, 18.016], [1.519, 8.216, 22.465], [8.045, 1.829, 14.925], [2.567, -0.026, 16.721], [8.066, 9.964, 22.097], [6.769, 1.219, 22.476], [8.965, 8.479, 16.371], [5.497, 8.218, 18.853], [3.959, 4.71, 22.515], [0.152, 8.218, 20.99], [5.401, 8.216, 20.996], [8.623, 2.603, 17.552], [7.071, 7.734, 16.381], [5.395, 4.428, 18.858], [5.95, 1.194, 18.851], [6.793, 1.057, 12.825], [0.55, 1.217, 14.967], [6.032, 3.751, 13.739], [2.478, 1.81, 15.117], [2.158, 1.418, 10.438], [3.16, 4.029, 15.242], [4.569, 1.458, 14.837], [6.116, 5.243, 12.708], [6.201, 2.301, 14.747], [0.505, 8.246, 19.003], [2.269, 8.069, 17.204], [9.972, 6.641, 17.171], [4.503, 8.979, 15.829], [6.338, 6.573, 13.834], [9.781, 5.724, 13.682]]}, "run_times": ["melt and quench of 2 cells with the learned potential PET-MAD, 64 runs (157 atoms): 2,881 to 5,072 s each on 4 vCPUs (AMD EPYC, Intel Xeon).", "r²SCAN relaxation, 128 runs (157 atoms): 194 to 1,286 s each on 16 vCPUs (AMD EPYC, Intel Xeon).", "HSE06 single point, 4 runs (157 atoms): 409 to 692 s each on 16 vCPUs (AMD EPYC)."]}